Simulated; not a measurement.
{"formula": "Pd3Ag", "space_group": "Pm-3m", "property": "Bader charges", "method": {"name": "r²SCAN, with Bader's analysis of the density", "program": "our DFT code", "known_error": "In our tests on over 100 crystals, our DFT code's and VASP's mean charges of an element differed by 0.01 e in the median, and by about 0.3 e at most, in perchlorates, where our DFT code's match a calculation with all the electrons."}, "notes": ["A Bader charge is not an oxidation state: in a salt it's usually smaller, and in an alloy it also counts how the atoms share the space.", "Our own script averages the atoms' charges, and gives any maximum of the density on a bond between two like atoms of a non-metal or metalloid to those atoms.", "Electrons between the atoms, as in an electride, count as an atom's unless the density has a maximum there."], "caution": "The crystal's structure or ground state is in some doubt; see the notes after the results.", "values": {"mean_charges_e": {"Pd": -0.05, "Ag": 0.16}, "mean_basin_volumes_Å3": {"Pd": 15.7, "Ag": 14.8}}, "structure": {"cell": {"a": 3.953}, "sites": [["Pd", "3c", 0, 0.5, 0.5], ["Ag", "1a", 0, 0, 0]], "relaxed_in": "r²SCAN", "starting_structure": "a calculated one from the Alexandria database"}, "ground_state": {"method": "r²SCAN", "program": "our DFT code", "energy_above_hull_meV_per_atom": 10, "magnetic_order": "ferromagnetic", "kind_of_order_is_decided_in_this_method": false}, "notes_on_the_results": {"notes": ["The remaining notes are on the crystal's structure and ground state.", "Learned potentials relaxed some other structures of this formula and put them higher, and DFT didn't calculate them, so one may still be lower.", "The magnetic order is undecided, since the lowest states are too close to rank with confidence. DFT often gives a metal weak moments that the real one lacks, so this one's may not be real."]}, "run_times": {"this_property": ["Our DFT code, r²SCAN single point with Bader charges (4 atoms, 3,456 k-points, spin-polarised): 38 s on 4 vCPUs (AMD EPYC)."]}}